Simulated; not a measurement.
{"formula": "TiMnGaC", "space_group": "P-3m1", "property": "magnetic ground state among collinear orders", "method": {"name": "r²SCAN", "program": "dft", "known_error": "On metals of V to Ni other than oxides and halides in our tests, it told rightly whether a magnet has a net moment or is an antiferromagnet in 82 of 96, made strong magnets' net moments 14% too large on average, and gave moments to 13 of 22 that have no magnetic order. Its competing phases and elements may have used any of our builds. Put on one zero, their energies agreed within 0.13 meV per atom in nine of ten, but about one magnetic run in fifty ended in another state."}, "notes": ["The moments are spins alone, and a site's is that within a sphere whose radius is about 0.4 of its atom's shortest bond.", "A label such as C2 counts that element's sites, in the structure's order.", "Plain r²SCAN's moments in the antiferromagnetic metals that we tested were about right where the measured ones are large, but 1 to 2 μB too high where those are about 2 μB or less. Plain r²SCAN also gives moments, small or large, to many metals that have no magnetic order."], "caution": "Some of these results are doubtful; see the notes after them.", "structure": {"cell": {"a": 3.002, "c": 12.85}, "sites": [["Ti", "2d", "1/3", "2/3", 0.0902], ["Mn", "2d", "1/3", "2/3", 0.4203], ["Ga", "2d", "1/3", "2/3", 0.7399], ["C", "1a", 0, 0, 0], ["C", "1b", 0, 0, 0.5]], "relaxed_in": "r²SCAN", "starting_structure": "a calculated one from the Open Quantum Materials Database"}, "values": {"magnetic_order": "antiferromagnetic", "kind_of_order_is_decided_in_this_method": false, "net_moment_μB_per_formula_unit": 0.0, "site_moments_μB": {"Mn": [2.55, -2.55], "Ga": [0.05, -0.05], "C2": [0.32, -0.32]}, "list_of_orders": [{"order": "parallel spins", "energy_meV_per_magnetic_atom": 0}, {"order": "the ground state's order (spins opposed in none of the Mn–Mn pairs at 2.68 Å, none at 4.03 Å and all at 10.94 Å)", "energy_meV_per_magnetic_atom": 2.5}, {"order": "spins opposed in all of the Mn–Mn pairs at 2.68 Å, all at 4.03 Å and none at 10.94 Å", "energy_meV_per_magnetic_atom": 117}, {"order": "spins opposed in all of the Mn–Mn pairs at 2.68 Å, all at 4.03 Å and all at 10.94 Å", "energy_meV_per_magnetic_atom": 118}]}, "ground_state": {"method": "r²SCAN", "program": "dft", "energy_above_hull_meV_per_atom": 105}, "notes_on_the_results": {"notes": ["By their coarse meshes of k-points, the list's energies can be several meV off.", "The magnetic order is undecided, since the lowest states are too close to rank with confidence. One of them has a net moment of 2.5 μB per formula unit, and the values are for another. Spins are parallel out to 10.82 Å, and opposed in all of the Mn–Mn pairs at 10.94 Å and in all at 11.34 Å. The spins form (001) layers 2.0 to 10.8 Å apart, two up and two down.", "This is the lowest state found from 17 collinear starts. The list's distances and energies, per Mn, are from rougher runs with fewer k-points, on the structure relaxed from parallel spins. With the full k-points, and relaxed only where that promised a gain, this state lies 0.5 meV per Mn below parallel spins. Relaxing this order promised next to no gain, so its structure is the one to which the parallel start relaxed. The list leaves out further states, from +123 up."]}}